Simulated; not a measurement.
{"formula": "SrLa2As2", "space_group": "P4/mbm", "property": "plasma frequency and Fermi velocity", "method": {"name": "r²SCAN+rVV10", "program": "Our DFT code and BoltzTraP2 26.3.1", "known_error": "In our tests on 28 metals, its plasma frequencies missed the measured ones by 13% in the median and were mostly too high, most of all in the magnets Fe and FeSn, at 1.7 and 2.6 times the measured."}, "notes": ["BoltzTraP2 interpolated the bands from 328 irreducible k-points. The sums over the Fermi surface are at 300 K, without spin–orbit coupling, averaged over magnetic domains. The plasma frequency is Drude's, unscreened. All electrons are taken to have one mean free path λ, which isn't calculated. Correlations that make electrons heavier are left out.", "These are the figures of the magnetic order that is given, and can change much with that order."], "caution": "The crystal's structure or ground state is in some doubt; see the notes after the results.", "values": {"plasma_frequency_eV": 1.38, "rms_fermi_velocity_1e5_m_per_s": 2.45, "resistivity_times_mean_free_path_1e-16_ohm_m2": 68.3, "lowest_plasma_frequency_eV": 1.24, "highest_plasma_frequency_eV": 1.62, "resistivity_times_mean_free_path_along_best_axis_1e-16_ohm_m2": 50.9, "resistivity_times_mean_free_path_along_worst_axis_1e-16_ohm_m2": 82.4}, "structure": {"cell": {"a": 8.306, "c": 4.187}, "sites": [["Sr", "2a", 0, 0, 0], ["La", "4h", 0.1508, 0.6508, 0.5], ["As", "4g", 0.3466, 0.8466, 0]], "relaxed_in": "r²SCAN+rVV10", "starting_structure": "a calculated one from the Alexandria database"}, "ground_state": {"method": "r²SCAN+rVV10", "program": "our DFT code", "energy_above_hull_meV_per_atom": 82, "magnetic_order": "antiferromagnetic"}, "repeats": [{"of": "a sum over the Fermi surface", "report": ["Fermi surface at 300 K, on the structure that our DFT code relaxed, by BoltzTraP2 on VASP's bands in r²SCAN+rVV10 without spin–orbit coupling, averaged over magnetic domains.", "The plasma frequency is 1.25 eV in the ab plane and 1.63 along c, with a root mean square of 1.39. The root-mean-square velocity is 2.45 × 10⁵ m/s. On its own k-mesh and at 300 K, this sum has 0.36 states per eV and atom at the Fermi level.", "With one mean free path for all electrons, the resistivity times that path is 81.5 × 10⁻¹⁶ Ω m² in the ab plane and 50.4 along c, with a harmonic mean of 67.6.", "Each run chooses its own uniform k-mesh, which here has 1,920 points, so part of any difference from another run may be the mesh's."], "run_times": {"this_calculation": ["BoltzTraP2, band interpolation and Boltzmann transport, 3 runs (10 atoms, 8 bands): from 3 s (60 irreducible k-points) to 3 s (328 irreducible k-points) on 4 vCPUs (AMD EPYC), summing to 9 s."]}}], "notes_on_the_results": {"notes": ["The plasma frequency is 1.24 eV in the ab plane and 1.62 along c, with a root mean square of 1.38. On their own k-mesh, these sums have 0.35 states per eV and atom at the Fermi level.", "The resistivity times λ is 82.4 × 10⁻¹⁶ Ω m² in the ab plane and 50.9 along c, with a harmonic mean of 68.3.", "The remaining notes are on the crystal's structure and ground state.", "Only some starts reach its moments, and DFT often gives such a metal moments that the real one lacks, so this one's may not be real.", "In its magnetic order, a distortion strains the crystal by up to 0.5%, which is averaged out in the structure that is given."]}, "run_times": {"this_property": ["Our DFT code, r²SCAN+rVV10 single point with band energies, 5 runs (10 atoms, 300 k-points, spin-polarised): from 58 s (bands at 60 k-points) to 2.6 min (bands at 138 k-points) on 16 vCPUs, summing to 8.3 min.", "BoltzTraP2, band interpolation and Boltzmann transport, 3 runs (10 atoms, 8 bands): from 3 s (60 irreducible k-points) to 3 s (328 irreducible k-points) on 4 vCPUs (AMD EPYC), summing to 9 s.", "Together these used 2.2 vCPU-hours."]}}